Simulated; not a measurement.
{"formula": "LiAmW2O8", "space_group": "P2/c", "property": "relaxed structure and formation energy", "method": {"name": "r²SCAN", "program": "dft", "known_error": "On compounds of Pa to Cm in our tests, with or without rVV10, it missed over 50 measured formation enthalpies by 0.07 to 0.08 eV per atom and 147 volumes by 2.2% on average."}, "notes": ["DFT took every step of the relaxation. No distortion of lower symmetry was looked for, except any that an order of spins or orbitals brings, so the crystal may be unstable against one.", "The values with spin–orbit coupling rest on a further run, with no atom moved and the spins started along c. All the others leave it out. With Pa to Cm we haven't tested the coupling's effect on the formation energy against measurement, and it can differ much between functionals and between programs.", "The hull is built from a list of measured and predicted phases of these elements, in the same method. Most of those were relaxed by a learned potential and then loosely by DFT, which in a few left the potential's cell as it was.", "In our tests the cohesive energies of 22 transition metals missed by 0.4 eV per atom on average, and a compound carries its elements' errors in proportion.", "In our tests the cohesive energies of Th to Cm missed by up to 1 eV per atom.", "The density takes Am's mass number as 243.", "A label such as O1 counts that element's sites, in the structure's order.", "The formation energy is relative to bcc Li, distorted double hcp Am (antiferromagnetic in r²SCAN, unlike the real metal), bcc W and O₂ molecules.", "Nearly all the compounds of Am from which the hull is built are copies of like elements' compounds, so a missing competing phase is likelier than usual.", "A partly filled 5f shell has several states in r²SCAN, and a calculation can end in one that is up to 0.1 eV per atom above the lowest, with another gap and another ranking of the magnetic orders. In our tests against measurement, r²SCAN bound trivalent americium too weakly, by about 0.8 eV for each Am atom, and tetravalent by 0.4. So it can make americium divalent where it really isn't.", "The moments on americium are the spins alone, without the orbital moment. In trivalent americium, the usual kind, the orbital moment cancels the spin, so americium may really have no moment.", "Americium has no stable isotope, so this crystal is radioactive.", "Its two gaps alone don't show whether spin–orbit coupling has inverted the bands.", "With spin–orbit coupling a gap in r²SCAN is usually too narrow, unless the bands are inverted, so it needn't be nearer the real one than the gap without.", "r²SCAN can choose the wrong magnetic order, or give one to a crystal that really has none."], "caution": "Some of these results are doubtful; see the notes after them.", "values": {"formation_energy_eV_per_atom": -2.603, "energy_above_hull_meV_per_atom": 10, "cohesive_energy_eV_per_atom": 6.15, "band_gap_eV": 0.41, "gap_is_direct": false, "least_direct_gap_eV": 0.51, "density_g_per_cm3": 8.05, "volume_Å3_per_atom": 12.82, "magnetic_order": "ferromagnetic", "kind_of_order_is_decided_in_this_method": false, "net_moment_μB_per_formula_unit": 6.0, "formation_energy_with_spin_orbit_eV_per_atom": -2.6, "band_gap_with_spin_orbit_eV": 0.27, "dimensions_of_bonding": 3, "is_polar": false, "nearest_neighbours_Å": {"W–O": 1.77, "Li–O": 2.0, "Am–O": 2.27}, "neighbours": {"Li": "4 O (2 at 2.00 and 2 at 2.09 Å) [LiO₄, with angles of 96, 103, 131 and 133°]", "Am": "6 O (2 at 2.27, 2 at 2.34 and 2 at 2.48 Å) [AmO₆ octahedron, angles 72 to 112°; 2 more O at 3.12 Å]", "W": "6 O at 1.77 to 2.29 Å [WO₆ octahedron, uneven bonds, angles 72 to 104°]", "O1": "2 W at 1.97 and 2.06 Å (108° apart) and 1 Am at 2.34 Å", "O2": "1 W at 1.77 Å, 1 Li at 2.09 Å and 1 Am at 2.48 Å", "O3": "1 W at 1.80 Å and 1 Am at 2.27 Å", "O4": "2 W at 1.84 and 2.29 Å and 1 Li at 2.00 Å"}, "shortest_distances_of_other_pairs_Å": {"W–W": 3.26, "Li–W": 3.26, "Am–W": 3.72, "Li–Am": 3.76}, "lowest_mixture_of_other_formulas": [{"formula": "Am2W3O12", "space_group": "C2/c", "share_of_atoms": 0.708, "formation_energy_eV_per_atom": -2.672, "structure_is_by_analogy": true}, {"formula": "Li2WO4", "space_group": "R-3", "share_of_atoms": 0.292, "formation_energy_eV_per_atom": -2.422, "structure_is_from": "the Materials Project"}], "energy_above_that_mixture_meV_per_atom": -4}, "structure": {"cell": {"a": 4.949, "b": 6.124, "c": 11.002, "beta": 112.64}, "sites": [["Li", "2e", 0, 0.2155, 0.25], ["Am", "2f", 0.5, 0.6783, 0.25], ["W", "4g", 0.2668, 0.1711, 0.0221], ["O", "4g", 0.1431, 0.1062, 0.5929], ["O", "4g", 0.2179, 0.35, 0.1388], ["O", "4g", 0.295, 0.3573, 0.901], ["O", "4g", 0.3541, 0.08, 0.3875]], "relaxed_in": "r²SCAN", "before_relaxation": {"source": "a guess, made by putting other elements into another crystal's structure, with its cell estimated from like compounds, by learned potentials and a fit to DFT's volumes", "space_group": "P2/c", "cell": {"a": 5.048, "b": 5.865, "c": 10.936, "beta": 112.77}, "sites": [["Li", "2e", 0, 0.2424, 0.25], ["Am", "2f", 0.5, 0.6772, 0.25], ["W", "4g", 0.2635, 0.1692, 0.0129], ["O", "4g", 0.1449, 0.1127, 0.5945], ["O", "4g", 0.2312, 0.3547, 0.1376], ["O", "4g", 0.283, 0.3757, 0.895], ["O", "4g", 0.3504, 0.0797, 0.389]]}}, "notes_on_the_results": {"notes": ["Through its 4 O, Li shares corners with 2 Am and 6 W. Through its 6 O, Am shares corners with 2 Li and 8 W. Through its 6 O, W shares edges with 2 W, and corners with 3 Li and 4 Am.", "The crystal lies 10 meV per atom above another structure of this formula, one built by analogy with a form of LiSmW₂O₈, in space group P-1. That structure has a formation energy of −2.613 eV per atom and 12.9 Å³ per atom, and is listed with 24 atoms in its primitive cell. On its own mesh of k-points, that structure's gap is 0.8 eV in r²SCAN (a full calculation may find another magnetic order, and a gap that differs by about 1 eV).", "The relaxed crystal is itself among the listed phases, one built by analogy with a form of LiTbW₂O₈.", "The magnetic order is undecided, since the lowest states are too close to rank with confidence.", "The gap depends on the order: in r²SCAN and on the same k-points, another state, with opposed spins and no net moment, has a gap that is 0.18 eV wider.", "The band gap is indirect, from the zone-boundary point k = (0, 0.5, 0) to the zone-boundary point k = (0.5, 0, 0). Both edges of the gap belong to the majority spin. The least direct gap within one spin lies at the zone-boundary point k = (0.5, 0, 0). r²SCAN puts the filled 5f levels of americium too high and the empty ones too low, so the real gap may be much wider than r²SCAN's, as it was by 1.5 to 2 eV in our tests of three dioxides. Here k is in the reciprocal axes of the conventional cell."]}, "run_times": {"relaxation_and_ground_state": ["r²SCAN single point (24 atoms, 36 k-points, spin-polarised): 2.5 min on 4 vCPUs (Intel Xeon).", "r²SCAN single point, 22 runs (spin-polarised): from 14 s (24 atoms, 40 k-points, light settings) to 25 min (96 atoms, 40 k-points) on 16 vCPUs, summing to 46 min.", "r²SCAN relaxation (24 atoms, 72 k-points, spin-polarised, 10 steps): 5.0 min on 16 vCPUs (Intel Xeon).", "r²SCAN single point with band energies, 4 runs (24 atoms, spin-polarised): from 70 s (40 k-points, bands at 19 k-points) to 3.9 min (160 k-points, bands at 149 k-points) on 16 vCPUs (Intel Xeon), summing to 8.3 min.", "r²SCAN+SOC single point with band energies, 2 runs (24 atoms, 40 k-points): 6.5 min (bands at 19 k-points) and 18 min (with a search for the band edges over many further k-points) on 16 vCPUs (Intel Xeon).", "Together these used 22 vCPU-hours."]}}